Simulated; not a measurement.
{"molecule": "Cu(nacnac)(CNMe)", "what": "How (N,N'-dimethyl-2,4-pentanediiminato)(methyl isocyanide)copper ionises, takes up an electron and breaks into ions, in the gas", "formula": "C9H16CuN3", "ligands": {"nacnac": "N,N'-dimethyl-2,4-pentanediiminato", "CNMe": "methyl isocyanide"}, "about": "Each species is calculated as one molecule in vacuum, in its lowest form found. Molecules are chosen to fill series, and some have never been made.", "series": ["The ions of Cu(CNMe)X, in the gas", "The ions of Cu(nacnac)L (L neutral), in the gas", "Ions by the loss of X from Cu(CNMe)X, in the gas", "Ions by the loss of nacnac from Cu(nacnac)L (L neutral), in the gas", "Ions by the loss of CNMe from Cu(CNMe)X, in the gas", "Ions by the loss of L from Cu(nacnac)L (L neutral), in the gas"], "method": {"program": "PySCF 2.15.1, with density fitting. Our own code converges most of its orbitals, by direct minimisation, moves the atoms, and does some of its sums in a faster order.", "structures": "Relaxed in ωB97X-D3(BJ) and def2-TZVP (def2-SVP on C and H past 12 atoms), with core potentials beyond Kr, and with diffuse s and p functions for an anion. Differences of its forces gave the harmonic vibrations. Hirshfeld's charges and spins rest on spherical, spin-restricted Hartree–Fock atoms in their ground configurations, with fractional fillings.", "search": "A neutral's shapes, conformers and spins were searched with the learned potential OrbMol-v2, and then with DFT. Each ion was relaxed in its likely spins, first in def2-SVP, from the neutral's structure, from forms that the potential proposed and, with up to 8 atoms, from stretched and bent ones. It's the lowest form that any start reached, even if its bonds changed. Other isomers weren't searched for, and may lie lower.", "energies": "Differences of single points on those structures, with all electrons and scalar relativity (X2C), in x2c-TZVPPall with diffuse s, p and d functions (on H, x2c-TZVPall with a diffuse s). Each electronic state is the lowest found in ωB97X-D3(BJ), and the other methods start from it. Open shells are unrestricted, and so is a singlet where that was found to lower it. The main method is ωB97M-V, whose VV10 term is added after convergence, and B2GP-PLYP is a double hybrid. Each species has the spin that is lowest in ωB97M-V, unless all three other functionals put another lower. PBE0, and r²SCAN more so, tend to spread a hole or an extra electron too widely, which makes such ions too stable. An anion counts only if it holds its electron, in ωB97M-V and at its own structure, since the energy of one that doesn't depends on the basis.", "shared_terms": "Every method's value includes the same spin–orbit shift, from two-component X2C with Boettger's screening, in a split-valence basis, with 30% exact and 70% non-collinear Slater exchange, whose spin part is scaled where a transition metal's spin would otherwise change. In tests that scaling itself lowered a state by up to 0.14 eV (2% of an ionisation energy), and which states had it isn't recorded. The shift can also miss much of a degenerate level's lowering, which matters most in small radicals of heavy metals. Adiabatic values and thresholds are for 0 K, with the same unscaled zero-point energies. Vertical ones have none. An affinity is positive where the anion lies below the neutral.", "neutrals_whose_search_was_refined_in_PBE0-D3(BJ)_in_dft": ["Cu(nacnac)(CNMe)", "nacnac", "Cu(nacnac)", "CNMe"]}, "checks_against_measurements": ["On 24 measured vertical ionisation energies of transition metals' compounds (d⁰ and d¹⁰ halides and oxides, metallocenes and two carbonyls), ωB97M-V is off by a mean of 0.22 eV (2.3%), which passes the limit of 5% that was set beforehand, as do its trends. It had no case like this one, so this counts as unchecked.", "On 23 measured adiabatic ionisation energies of transition metals' compounds (small oxides, carbonyls, Cp compounds and three monofluorides), ωB97M-V is off by a mean of 0.22 eV (2.9%), which passes the limit of 5% that was set beforehand, as do its trends. It had no case like this one, so this counts as unchecked.", "On 36 measured adiabatic electron affinities of transition metals' compounds (mostly oxides and carbonyls, with only two halides), ωB97M-V is off by a mean of 0.20 eV (9.8%), which passes the limit of 12% that was set beforehand, as do its trends. It had no case like this one, so this counts as unchecked.", "On 14 measured vertical detachment energies (two thirds of them of metal halides' closed-shell anions), ωB97M-V is off by a mean of 0.13 eV (2.7%), but that is too few to judge. It gave no value for 1 more. Its mean signed error is -2.0%, and its largest is 0.22 eV. Its differences between related molecules are 17% off, and 5 of the 5 that are clearly not zero have the right sign. The other methods' mean errors are PBE0-D3(BJ) 11.1% on 14, r²SCAN-D4 15.0% on 14, B2GP-PLYP-D3(BJ) 5.4% on 14, CCSD(T) 1.2% on 14.", "On 16 measured thresholds of dissociative ionisation (of halomethanes, three hydrides and three carbonyls), ωB97M-V is off by a mean of 0.25 eV (2.1%), which passes the limit of 3% that was set beforehand, as do its trends. It had no case like this one, so this counts as unchecked.", "Vertical affinities and the other thresholds have no check of their own."], "check_of_the_search": "120 of these molecules, of up to 25 atoms, were drawn at random and calculated again from other starts, with twice the search. Of 63 main-group ones, 59 kept their ionisation energies and adiabatic affinity within 0.05 eV (about 0.5% of an ionisation energy), and in 1 a value changed by over 0.2 eV or only one search found the ion. Of 57 with a transition metal, 54 kept their ionisation energies and adiabatic affinity within 0.05 eV (about 0.5% of an ionisation energy), and in none a value changed by over 0.2 eV or only one search found the ion.", "check_in_a_second_code": "Psi4 1.11 repeated ωB97M-V's single points for 56 small molecules drawn at random, from its own first guess and with no search for the electronic state. Of 99 adiabatic ionisation energies and affinities, 88 agree within 0.02 eV (about 0.2% of an ionisation energy, or 1% of an affinity), and 9 differ by over 0.1 eV. In 8 of those Psi4's total energies are the higher, as they would be if it stopped in a higher state. The median difference is 0.3 meV. ", "doubts": ["Some of these results are doubtful; see the notes after them."], "ionisation": {"vertical_ionisation_energy": {"eV": {"ωB97M-V": 6.15, "PBE0-D3(BJ)": 6.1, "r²SCAN-D4": 6.11, "B2GP-PLYP-D3(BJ)": 6.37}, "agreement": "They agree on its sign, and span 0.27 eV (4% of ωB97M-V's).", "of_which_eV": {"spin–orbit": 0.0}}, "adiabatic_ionisation_energy": {"eV": {"ωB97M-V": 6.02, "PBE0-D3(BJ)": 6.02, "r²SCAN-D4": 6.1, "B2GP-PLYP-D3(BJ)": 6.29}, "agreement": "They agree on its sign, and span 0.27 eV (4% of ωB97M-V's).", "of_which_eV": {"zero-point": -0.03, "spin–orbit": 0.0}}, "the_ion's_relaxation_from_the_neutral's_structure_in_ωB97M-V_eV": -0.11, "the_orbital_that_is_emptied_in_ωB97M-V": {"percent_on": {"N 2p": 47, "C 2p": 44, "H 1s": 6}, "rms_radius_Å": 2.1, "without_that_electron_it_is_a": "doublet"}}, "attachment": {"adiabatic_electron_affinity": {"eV": {"ωB97M-V": -0.16, "PBE0-D3(BJ)": -0.08, "r²SCAN-D4": -0.01, "B2GP-PLYP-D3(BJ)": -0.32}, "agreement": "They leave its sign open, as one is within 0.05 eV of zero, and span 0.31 eV (194% of ωB97M-V's).", "of_which_eV": {"zero-point": 0.11, "spin–orbit": 0.0}}, "anion's_vertical_detachment_energy": {"eV": {"ωB97M-V": 0.54, "PBE0-D3(BJ)": 0.62, "r²SCAN-D4": 0.58, "B2GP-PLYP-D3(BJ)": 0.35}, "agreement": "They agree on its sign, and span 0.27 eV (50% of ωB97M-V's).", "of_which_eV": {"spin–orbit": 0.0}}, "the_extra_electron's_orbital_in_the_relaxed_anion_in_ωB97M-V": {"percent_on": {"C 2p": 64, "N 2p": 11, "Cu 3d": 6, "beyond the free atoms' filled and partly filled shells": 10}, "rms_radius_Å": 2.2, "without_that_electron_it_is_a": "singlet"}, "notes": ["At the neutral's structure, Cu(nacnac)(CNMe)⁻ isn't bound in these calculations, so no vertical affinity is given.", "In ωB97M-V the anion lies above the neutral and a free electron, so it's at best metastable.", "With its dipole of 5.4 D in ωB97M-V, the neutral may hold an electron very weakly at its own structure, farther out than these bases reach."]}, "breaking": {"a_threshold_is": "The least energy that an electron has to bring, for two parts at rest in their lowest forms. An ion can appear later than that, since no barrier or rate of breaking is calculated, and attachment happens only at the molecule's resonances, which aren't calculated either. A negative threshold means that the step gives out energy. To break a bond into neutrals or an ion pair, an electron usually has to excite the molecule first, which can take several eV more than the energy given. Only the breaks that are listed were calculated, and another, such as one within a ligand or the loss of H2 or HX, may need less.", "breaks": [{"parts": [{"species": "Cu(CNMe)", "name": "(methyl isocyanide)copper", "spins": {"Cu(CNMe)": "doublet", "Cu(CNMe)⁺": "singlet", "Cu(CNMe)⁻": "singlet"}, "in_ωB97M-V_eV": {"adiabatic ionisation energy": 5.34, "adiabatic electron affinity, to Cu(CNMe)⁻ (as loosely held pieces)": 0.89}, "notes": ["Cu(CNMe)⁻ has 1 stretched or broken Cu–C bond (6.15 Å). Without the long bond, its pieces are Cu (Hirshfeld charge -0.84) and C2H3N (Hirshfeld charge -0.16).", "In the search's def2-SVP, the lowest form with the neutral's bonds is a singlet 0.3 eV higher, which may not be a minimum."]}, {"species": "nacnac", "name": "the neutral radical of the N,N'-dimethyl-2,4-pentanediiminato ligand", "spins": {"nacnac": "doublet", "nacnac⁺": "singlet", "nacnac⁻": "singlet"}, "in_ωB97M-V_eV": {"adiabatic ionisation energy, to nacnac⁺ (rearranged)": 4.39, "adiabatic electron affinity": 1.7}, "notes": ["nacnac⁺ has 1 new N–N contact at a bonding distance (1.36 Å).", "In the search's def2-SVP, the lowest form with the neutral's bonds is a singlet 3.6 eV higher, which may not be a minimum."]}], "thresholds": [{"bond dissociation energy at 0 K": "Cu(nacnac)(CNMe) → Cu(CNMe) + nacnac", "eV": {"ωB97M-V": 4.21, "PBE0-D3(BJ)": 4.2, "r²SCAN-D4": 4.4, "B2GP-PLYP-D3(BJ)": 4.69}, "agreement": "They agree on its sign, and span 0.49 eV (12% of ωB97M-V's).", "of_which_eV": {"zero-point": -0.14, "spin–orbit": 0.0}}, {"dissociative ionisation": "e⁻ + Cu(nacnac)(CNMe) → Cu(CNMe)⁺ + nacnac + 2 e⁻", "eV": {"ωB97M-V": 9.55, "PBE0-D3(BJ)": 9.71, "r²SCAN-D4": 10.22, "B2GP-PLYP-D3(BJ)": 10.12}, "agreement": "They agree on its sign, and span 0.67 eV (7% of ωB97M-V's).", "of_which_eV": {"zero-point": -0.12, "spin–orbit": 0.0}, "dissociation_energy_of_Cu(nacnac)(CNMe)⁺_into_these_in_ωB97M-V_eV": 3.53}, {"dissociative ionisation": "e⁻ + Cu(nacnac)(CNMe) → Cu(CNMe) + nacnac⁺ (rearranged) + 2 e⁻", "eV": {"ωB97M-V": 8.61, "PBE0-D3(BJ)": 8.53, "r²SCAN-D4": 8.95, "B2GP-PLYP-D3(BJ)": 8.94}, "agreement": "They agree on its sign, and span 0.42 eV (5% of ωB97M-V's).", "of_which_eV": {"zero-point": 0.04, "spin–orbit": 0.0}, "dissociation_energy_of_Cu(nacnac)(CNMe)⁺_into_these_in_ωB97M-V_eV": 2.59}, {"dissociative attachment": "e⁻ + Cu(nacnac)(CNMe) → Cu(CNMe)⁻ (as loosely held pieces) + nacnac", "eV": {"ωB97M-V": 3.32, "PBE0-D3(BJ)": 3.39, "r²SCAN-D4": 3.81, "B2GP-PLYP-D3(BJ)": 3.93}, "agreement": "They agree on its sign, and span 0.61 eV (18% of ωB97M-V's).", "of_which_eV": {"zero-point": -0.17, "spin–orbit": 0.0}, "dissociation_energy_of_Cu(nacnac)(CNMe)⁻_into_these_in_ωB97M-V_eV": 3.16}, {"dissociative attachment": "e⁻ + Cu(nacnac)(CNMe) → Cu(CNMe) + nacnac⁻", "eV": {"ωB97M-V": 2.51, "PBE0-D3(BJ)": 2.55, "r²SCAN-D4": 2.74, "B2GP-PLYP-D3(BJ)": 2.84}, "agreement": "They agree on its sign, and span 0.33 eV (13% of ωB97M-V's).", "of_which_eV": {"zero-point": -0.16, "spin–orbit": 0.0}, "dissociation_energy_of_Cu(nacnac)(CNMe)⁻_into_these_in_ωB97M-V_eV": 2.35}, {"ion pair": "e⁻ + Cu(nacnac)(CNMe) → Cu(CNMe)⁻ (as loosely held pieces) + nacnac⁺ (rearranged) + e⁻", "eV": {"ωB97M-V": 7.72, "PBE0-D3(BJ)": 7.72, "r²SCAN-D4": 8.36, "B2GP-PLYP-D3(BJ)": 8.18}, "agreement": "They agree on its sign, and span 0.64 eV (8% of ωB97M-V's).", "of_which_eV": {"zero-point": 0.01, "spin–orbit": 0.0}}]}, {"parts": [{"species": "Cu(nacnac)", "name": "(N,N'-dimethyl-2,4-pentanediiminato)copper", "spins": {"Cu(nacnac)": "singlet", "Cu(nacnac)⁺": "doublet"}, "in_ωB97M-V_eV": {"adiabatic ionisation energy": 6.65}, "notes": ["The lowest form found of Cu(nacnac)⁻ doesn't hold its electron in ωB97M-V."]}, {"species": "CNMe", "name": "methyl isocyanide", "spins": {"CNMe": "singlet", "CNMe⁺": "doublet", "CNMe⁻": "doublet"}, "in_ωB97M-V_eV": {"adiabatic ionisation energy": 11.43, "adiabatic electron affinity, to CNMe⁻ (as loosely held pieces)": -0.23}, "notes": ["CNMe⁻ has 1 stretched or broken N–C bond (3.40 Å). Without the long bond, its pieces are CN (Hirshfeld charge -0.92) and CH3 (Hirshfeld charge -0.08).", "In the search's def2-SVP, the lowest form with the neutral's bonds is a doublet 0.9 eV higher, which may not be a minimum."]}], "thresholds": [{"bond dissociation energy at 0 K": "Cu(nacnac)(CNMe) → Cu(nacnac) + CNMe", "eV": {"ωB97M-V": 1.36, "PBE0-D3(BJ)": 1.55, "r²SCAN-D4": 1.85, "B2GP-PLYP-D3(BJ)": 1.62}, "agreement": "They agree on its sign, and span 0.49 eV (36% of ωB97M-V's).", "of_which_eV": {"zero-point": -0.05, "spin–orbit": 0.0}}, {"dissociative ionisation": "e⁻ + Cu(nacnac)(CNMe) → Cu(nacnac)⁺ + CNMe + 2 e⁻", "eV": {"ωB97M-V": 8.01, "PBE0-D3(BJ)": 8.17, "r²SCAN-D4": 8.5, "B2GP-PLYP-D3(BJ)": 8.48}, "agreement": "They agree on its sign, and span 0.49 eV (6% of ωB97M-V's).", "of_which_eV": {"zero-point": -0.09, "spin–orbit": 0.0}, "dissociation_energy_of_Cu(nacnac)(CNMe)⁺_into_these_in_ωB97M-V_eV": 1.99}, {"dissociative ionisation": "e⁻ + Cu(nacnac)(CNMe) → Cu(nacnac) + CNMe⁺ + 2 e⁻", "eV": {"ωB97M-V": 12.79, "PBE0-D3(BJ)": 12.73, "r²SCAN-D4": 12.91, "B2GP-PLYP-D3(BJ)": 12.89}, "agreement": "They agree on its sign, and span 0.18 eV (1% of ωB97M-V's).", "of_which_eV": {"zero-point": -0.05, "spin–orbit": 0.0}, "dissociation_energy_of_Cu(nacnac)(CNMe)⁺_into_these_in_ωB97M-V_eV": 6.77}, {"dissociative attachment": "e⁻ + Cu(nacnac)(CNMe) → Cu(nacnac) + CNMe⁻ (as loosely held pieces)", "eV": {"ωB97M-V": 1.59, "PBE0-D3(BJ)": 1.86, "r²SCAN-D4": 1.94, "B2GP-PLYP-D3(BJ)": 1.79}, "agreement": "They agree on its sign, and span 0.35 eV (22% of ωB97M-V's).", "of_which_eV": {"zero-point": -0.31, "spin–orbit": 0.0}, "dissociation_energy_of_Cu(nacnac)(CNMe)⁻_into_these_in_ωB97M-V_eV": 1.43}, {"ion pair": "e⁻ + Cu(nacnac)(CNMe) → Cu(nacnac)⁺ + CNMe⁻ (as loosely held pieces) + e⁻", "eV": {"ωB97M-V": 8.24, "PBE0-D3(BJ)": 8.48, "r²SCAN-D4": 8.6, "B2GP-PLYP-D3(BJ)": 8.66}, "agreement": "They agree on its sign, and span 0.42 eV (5% of ωB97M-V's).", "of_which_eV": {"zero-point": -0.34, "spin–orbit": 0.0}}]}], "notes": ["In ωB97M-V the lowest dissociative ionisation here is e⁻ + Cu(nacnac)(CNMe) → Cu(nacnac)⁺ + CNMe + 2 e⁻, at 8.01 eV. It's the lowest in the other methods too.", "In ωB97M-V the lowest dissociative attachment here is e⁻ + Cu(nacnac)(CNMe) → Cu(nacnac) + CNMe⁻ (as loosely held pieces), at 1.59 eV. It's the lowest in the other methods too.", "Of the thresholds given, the lowest whose ion keeps its own bonds is e⁻ + Cu(nacnac)(CNMe) → Cu(CNMe) + nacnac⁻, at 2.51 eV."]}, "structures": [{"species": "Cu(nacnac)(CNMe)", "spin": "singlet", "in_ωB97X-D3(BJ)": {"parts": [{"part": "Cu", "count": 1, "Hirshfeld_charge_e": 0.34}, {"part": "nacnac", "count": 1, "distances_Å": {"Cu–N": [1.954, 1.954]}, "Hirshfeld_charge_e": -0.41}, {"part": "CNMe", "count": 1, "distances_Å": {"Cu–C": 1.85}, "Hirshfeld_charge_e": 0.06}], "angles_degrees": {"C–Cu–N": [130], "N–Cu–N": [100]}, "zero_point_energy_eV": 6.601, "atoms_Å": "Cu 0.000 0.000 0.000; C 4.063 -1.055 0.886; C 2.662 -0.472 0.943; N 1.812 -0.730 -0.035; C 2.257 -1.571 -1.138; C 2.369 0.325 2.073; C 1.174 0.999 2.413; C 1.197 1.779 3.716; N 0.072 0.989 1.683; C -1.085 1.733 2.162; H 4.654 -0.758 1.761; H 4.029 -2.156 0.848; H 4.592 -0.719 -0.020; H 3.118 -1.139 -1.682; H 1.435 -1.683 -1.858; H 2.551 -2.585 -0.809; H 3.185 0.437 2.788; H 2.172 1.696 4.212; H 0.987 2.846 3.539; H 0.424 1.410 4.408; H -0.882 2.815 2.267; H -1.907 1.620 1.443; H -1.448 1.371 3.142; C -1.383 -0.191 -1.214; N -2.251 -0.312 -1.979; C -3.311 -0.459 -2.912; H -4.276 -0.318 -2.405; H -3.278 -1.464 -3.356; H -3.207 0.291 -3.708"}}, {"species": "Cu(nacnac)(CNMe)⁺", "spin": "doublet", "⟨S²⟩_in_ωB97M-V": 0.79, "starts_relaxed": {"by the learned potential": 30, "by DFT": 2}, "in_ωB97X-D3(BJ)": {"parts": [{"part": "Cu", "count": 1, "Hirshfeld_charge_e": 0.37, "Hirshfeld_spin": 0.04}, {"part": "nacnac", "count": 1, "distances_Å": {"Cu–N": [2.009, 2.009]}, "Hirshfeld_charge_e": 0.45, "Hirshfeld_spin": 0.96}, {"part": "CNMe", "count": 1, "distances_Å": {"Cu–C": 1.887}, "Hirshfeld_charge_e": 0.18, "Hirshfeld_spin": 0.0}], "angles_degrees": {"C–Cu–N": [132], "N–Cu–N": [97]}, "zero_point_energy_eV": 6.575, "atoms_Å": "Cu 0.000 0.000 0.000; C 2.027 -1.166 3.684; C 0.988 -0.845 2.635; N 1.325 -0.447 1.442; C 2.746 -0.315 1.132; C -0.393 -1.003 3.024; C -1.631 -0.796 2.311; C -2.905 -1.076 3.073; N -1.653 -0.390 1.074; C -2.949 -0.208 0.428; H 1.568 -1.482 4.628; H 2.659 -0.286 3.885; H 2.692 -1.971 3.337; H 2.864 0.021 0.096; H 3.268 -1.279 1.253; H 3.229 0.417 1.799; H -0.527 -1.343 4.053; H -2.702 -1.411 4.098; H -3.533 -0.173 3.123; H -3.497 -1.855 2.567; H -2.799 0.139 -0.601; H -3.514 -1.155 0.403; H -3.559 0.535 0.967; C 0.228 0.592 -1.777; N 0.367 0.954 -2.865; C 0.539 1.401 -4.209; H -0.131 2.251 -4.394; H 1.583 1.710 -4.357; H 0.294 0.578 -4.894"}}, {"species": "Cu(nacnac)(CNMe)⁻", "spin": "doublet", "⟨S²⟩_in_ωB97M-V": 0.76, "starts_relaxed": {"by the learned potential": 26, "by DFT": 2}, "in_ωB97X-D3(BJ)": {"parts": [{"part": "Cu", "count": 1, "Hirshfeld_charge_e": 0.28, "Hirshfeld_spin": 0.15}, {"part": "nacnac", "count": 1, "distances_Å": {"Cu–N": [2.016, 2.019]}, "Hirshfeld_charge_e": -0.62, "Hirshfeld_spin": 0.03}, {"part": "CNMe", "count": 1, "distances_Å": {"Cu–C": 1.862}, "Hirshfeld_charge_e": -0.65, "Hirshfeld_spin": 0.82}], "angles_degrees": {"C–Cu–N": [132, 133], "N–Cu–N": [95]}, "zero_point_energy_eV": 6.488, "atoms_Å": "Cu 0.000 0.000 0.000; C -3.146 2.665 1.474; C -1.830 1.916 1.310; N -1.692 1.051 0.334; C -2.804 0.828 -0.572; C -0.822 2.226 2.263; C 0.490 1.693 2.370; C 1.331 2.234 3.521; N 0.998 0.793 1.562; C 2.357 0.332 1.788; H -3.383 3.248 0.568; H -3.108 3.354 2.329; H -3.982 1.963 1.631; H -3.096 1.742 -1.128; H -2.508 0.072 -1.311; H -3.711 0.455 -0.056; H -1.095 2.969 3.016; H 2.254 2.706 3.146; H 0.773 2.979 4.104; H 1.638 1.421 4.199; H 3.105 1.146 1.711; H 2.491 -0.144 2.780; H 2.604 -0.418 1.024; C 0.444 -1.278 -1.279; N 0.742 -2.116 -2.142; C 1.357 -1.755 -3.429; H 0.714 -2.100 -4.259; H 1.509 -0.660 -3.523; H 2.332 -2.263 -3.533"}}], "notes_on_the_results": {"doubts": ["In the reference determinant of B2GP-PLYP-D3(BJ), Cu(nacnac)(CNMe)⁺ is a mixture of spins (⟨S²⟩ is 0.92, against 0.75 for a pure doublet), which makes B2GP-PLYP-D3(BJ) less sure.", "In the reference determinant of B2GP-PLYP-D3(BJ), nacnac is a mixture of spins (⟨S²⟩ is 0.94, against 0.75 for a pure doublet), which makes B2GP-PLYP-D3(BJ) less sure.", "In the reference determinant of B2GP-PLYP-D3(BJ), Cu(nacnac)⁺ is a mixture of spins (⟨S²⟩ is 0.91, against 0.75 for a pure doublet), which makes B2GP-PLYP-D3(BJ) less sure.", "In the reference determinant of B2GP-PLYP-D3(BJ), Cu(nacnac)(CNMe)⁺ at the neutral's structure is a mixture of spins (⟨S²⟩ is 0.95, against 0.75 for a pure doublet), which makes B2GP-PLYP-D3(BJ) less sure."]}, "run_times": ["ωB97X-D3(BJ) relaxations of a neutral species, with its vibrations, and its single points in four functionals and with spin–orbit coupling, and its ions at that structure, its Hartree–Fock orbitals and its dipole in small fields, in PySCF, 2 runs (23 to 29 atoms): 1,128 to 2,311 s each on 16 vCPUs (AMD EPYC).", "search over the ions' shapes, conformers and spins, with the learned potential OrbMol-v2, 5 runs (6 to 29 atoms): 18 to 385 s each on 4 vCPUs (AMD EPYC, Intel Xeon).", "ωB97X-D3(BJ) relaxations of a cation, with its vibrations, and its single points in four functionals and with spin–orbit coupling, in PySCF, 2 runs (23 to 29 atoms): 1,059 to 2,479 s each on 16 vCPUs (AMD EPYC).", "ωB97X-D3(BJ) relaxations of an anion, with its vibrations, and its single points in four functionals and with spin–orbit coupling, in PySCF (29 atoms): 5,523 s on 16 vCPUs (AMD EPYC).", "search over shapes, conformers and spins, with the learned potential OrbMol-v2 (7 atoms): 22 s on 4 vCPUs (AMD EPYC).", "ωB97X-D3(BJ) relaxations of a neutral species, with its vibrations, and its single points in four functionals and with spin–orbit coupling, and its ions at that structure, its Hartree–Fock orbitals and its dipole in small fields, in PySCF, 2 runs (6 to 7 atoms): 98 to 484 s each on 4 vCPUs (AMD EPYC).", "ωB97X-D3(BJ) relaxations of a cation, with its vibrations, and its single points in four functionals and with spin–orbit coupling, in PySCF, 2 runs (6 to 7 atoms): 166 to 226 s each on 4 vCPUs (AMD EPYC).", "ωB97X-D3(BJ) relaxations of an anion, with its vibrations, and its single points in four functionals and with spin–orbit coupling, in PySCF, 2 runs (6 to 7 atoms): 338 to 817 s each on 4 vCPUs (AMD EPYC).", "ωB97X-D3(BJ) relaxations of a neutral species, with its vibrations, and its single points in four functionals and with spin–orbit coupling, and its ions at that structure, its Hartree–Fock orbitals and its dipole in small fields, in PySCF (22 atoms): 1,547 s on 8 vCPUs (AMD EPYC).", "ωB97X-D3(BJ) relaxations of a cation, with its vibrations, and its single points in four functionals and with spin–orbit coupling, in PySCF (22 atoms): 863 s on 8 vCPUs (AMD EPYC).", "ωB97X-D3(BJ) relaxations of an anion, with its vibrations, and its single points in four functionals and with spin–orbit coupling, in PySCF (22 atoms): 1,187 s on 8 vCPUs (AMD EPYC).", "ωB97X-D3(BJ) relaxations of an anion, in PySCF (23 atoms): 1,493 s on 16 vCPUs (AMD EPYC)."]}